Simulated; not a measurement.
{"formula": "ZnGeP2", "space_group": "I-42d", "property": "the elastic constants, and the bulk, shear and Young's moduli, in a hybrid", "method": {"name": "small strains in a hybrid, starting from the crystal as relaxed in r²SCANh", "program": "dft", "run_in": "r²SCANh", "as_run": ["The DFT code strained the relaxed crystal in r²SCANh. Its stresses are corrected for a coarse k-mesh by runs of r²SCAN."], "in_general": "The crystal is strained slightly along each independent direction, in the hybrid that relaxed it and its own magnetic order. Each cell's atoms are relaxed on a coarse k-mesh, and r²SCAN's change of stress on a fine one corrects for that, except in a magnetic or correlated insulator, or where a strain nearly closes r²SCAN's gap. The moduli are Hill's means at 0 K. The DFT code relaxes the crystal and each strained cell's atoms, and gives the stresses. Our own scripts combine them and fit the constants."}, "notes": ["The DFT code strained the relaxed crystal in r²SCANh. Its stresses are corrected for a coarse k-mesh by runs of r²SCAN."], "structure": {"cell": {"a": 5.446, "c": 10.705}, "sites": [["Zn", "4a", 0, 0, 0], ["Ge", "4b", 0, 0, 0.5], ["P", "8d", 0.2557, 0.25, 0.125]], "relaxed_in": "r²SCANh", "starting_structure": "a measured one from the Crystallography Open Database"}, "values": {"bulk_modulus_in_GPa": 87, "shear_modulus_in_GPa": 56, "Young's_modulus_in_GPa": 139}, "notes_on_the_results": {"notes": ["Elastic constants in GPa (atoms relaxed under strains of about 1%, x along a and y in the plane of a and b): C₁₁ = 139, C₁₂ = 58.7, C₁₃ = 61.4, C₃₃ = 139, C₄₄ = 72.5, C₆₆ = 71.0.", "A polycrystal, by Hill's mean: bulk modulus 86.6 GPa, shear modulus 56.4 GPa, Young's modulus 139 GPa, Poisson's ratio 0.23.", "Held at the hybrid's lattice and not its own, and with its atoms relaxed, r²SCAN gives a bulk modulus of 85.4 GPa and a shear modulus of 55.5 GPa."]}, "run_times": {"this_calculation": ["r²SCAN relaxation in a fixed cell for the elastic constants, 3 runs (8 atoms, 147 k-points): from 25 s (3 steps) to 49 s (5 steps) on 4 vCPUs (AMD EPYC), summing to 2.0 min.", "r²SCAN relaxation in a fixed cell for the elastic constants, 2 runs (8 atoms, 147 k-points): 9 s (4 steps) and 27 s (5 steps) on 16 vCPUs.", "r²SCANh relaxation in a fixed cell for the elastic constants, 4 runs (8 atoms, 32 k-points, 2 steps): 59 s to 5.5 min each on 16 vCPUs, summing to 8.8 min.", "r²SCAN single point for the elastic constants, 8 runs (8 atoms): from 3 s (32 k-points) to 8 s (147 k-points) on 4 vCPUs (AMD EPYC), summing to 43 s.", "Together these used 2.7 vCPU-hours."]}}